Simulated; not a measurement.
{"formula": "NiFe2O4", "space_group": "Imma", "property": "the electronic and static permittivities, Born charges and optical vibrations at Γ", "method": {"name": "the dielectric response, starting from the crystal as relaxed in r²SCAN+rVV10", "program": "our DFT code", "run_in": "r²SCAN+rVV10, with HSE06's ε∞", "as_run": ["Our DFT code calculated the vibrations at Γ and the Born charges in r²SCAN+rVV10, from the forces and the Berry phases with atoms moved, for the relaxed crystal, in its magnetic order. Perturbation theory here doesn't take that functional with spin, so the electronic permittivity is HSE06's, on the same structure. In our tests HSE06's electronic permittivity was 5% below the measured one in MnO, and 7 to 25% below PBEsol+U's in four oxides."], "by_quantity": ["birefringence: HSE06, on the structure from r²SCAN+rVV10, of the electrons alone, at long wavelengths; in size", "electronic permittivity: HSE06, on the structure from r²SCAN+rVV10", "refractive index: HSE06, on the structure from r²SCAN+rVV10, of the electrons alone, at long wavelengths"], "in_general": "Perturbation theory gives the electronic permittivity and, except in most magnets, the Born charges. Where it can't take the ground state's functional, another stands in. Harmonic vibrations give the ions' part. Against measurements, r²SCAN's electronic permittivity was typically 5% off (HSE06's 2%), at worst 31% high or 66% low, and the top frequency 3%. Across 120 crystals, r²SCAN's static permittivity was typically 4% off below 20, and 21% above. Our DFT code gives the electrons' response and force constants. A repeat uses VASP. Our own scripts take slopes where runs give only forces or Berry phases, impose symmetry and sum rules, find the modes, and apply Gonze and Lee's formulas.", "caveats": ["The real crystal is a cubic inverse spinel, with Ni and Fe mixed on the octahedral sites. This is an ordered model of it, in Imma, whose a and b axes lie at 45° to the cube's."]}, "notes": ["Our DFT code calculated the vibrations at Γ and the Born charges in r²SCAN+rVV10, from the forces and the Berry phases with atoms moved, for the relaxed crystal, in its magnetic order. Perturbation theory here doesn't take that functional with spin, so the electronic permittivity is HSE06's, on the same structure. In our tests HSE06's electronic permittivity was 5% below the measured one in MnO, and 7 to 25% below PBEsol+U's in four oxides."], "structure": {"cell": {"a": 5.87, "b": 5.869, "c": 8.239}, "sites": [["Ni", "4a", 0, 0, 0], ["Fe", "4c", 0.25, 0.25, 0.25], ["Fe", "4e", 0, 0.25, 0.6224], ["O", "8h", 0, 0.0135, 0.2479], ["O", "8i", 0.24, 0.25, 0.0081]], "relaxed_in": "r²SCAN+rVV10", "starting_structure": "a calculated one from the Materials Project"}, "values": {"electronic_permittivity": "5.39 (in HSE06, on the structure from r²SCAN+rVV10)", "static_permittivity": 15.2, "refractive_index": "2.322 (in HSE06, on the structure from r²SCAN+rVV10)", "birefringence": "0.056 (in HSE06, on the structure from r²SCAN+rVV10)", "lowest_optical_vibration_at_Γ_in_cm⁻¹": "137 (in r²SCAN+rVV10)", "highest_vibration_at_Γ_without_the_longitudinal_shift_in_cm⁻¹": "681 (in r²SCAN+rVV10)", "highest_vibration_at_Γ_with_the_longitudinal_shift_in_cm⁻¹": 712}, "notes_on_the_results": {"notes": ["Electronic permittivity ε∞, with the ions held: 5.49 along a, 5.23 along b and 5.45 along c, with a mean of 5.39. Well below the gap and above the vibrations, the mean gives a refractive index of 2.322, and the birefringence is 0.056.", "Born charges in e, as means over directions: Ni +1.62 (principal values +1.21, +1.80 and +1.84), Fe1 +4.20 (principal values +3.64, +4.37 and +4.60), Fe2 +3.21, O1 −2.35 (principal values −3.16, −2.21 and −1.69), O2 −2.16 (principal values −3.13, −1.86 and −1.50).", "Static permittivity, with the ions free and the cell held: 19.2 along a, 12.7 along b and 13.7 along c, with a mean of 15.2. Of the 9.83 that the ions add to the mean, 2.34 comes from the vibration at 316 cm⁻¹ (kinetic energy 68% O, 21% Ni and 11% Fe), 1.43 from that at 372 cm⁻¹ (70% O, 18% Ni and 12% Fe) and 1.15 from that at 371 cm⁻¹ (72% O and 23% Ni). The lowest vibration that adds 0.1 or more is at 141 cm⁻¹ (69% Fe and 24% Ni), and adds 0.61. The polar vibrations' mean frequency, weighted by what each adds and taken over inverse squares, is 259 cm⁻¹.", "Optical vibrations at Γ, without the longitudinal shift, run from 137 to 681 cm⁻¹, and number 39. The lowest one's kinetic energy is 82% Fe and 12% Ni, and the highest one's 100% O. With the field that a long polar wave brings, the highest frequency in any direction is 712 cm⁻¹, and that vibration's kinetic energy is 79% O and 19% Fe.", "For comparison, the crystal was relaxed again and calculated wholly in PBEsol, with a U of 3.5 eV on Fe and 6.2 eV on Ni, without dispersion forces. Its volume there is 2.2% larger. That gives a mean electronic permittivity of 6.88 and a static one of 15.6, with the lowest vibration at 139 cm⁻¹."]}, "run_times": {"this_calculation": ["Our DFT code, r²SCAN+rVV10 finite-difference Γ-point phonons with their ground state (14 atoms, 180 k-points, spin-polarised): 11 min on 16 vCPUs (Intel Xeon).", "Our DFT code, r²SCAN+rVV10 single point with Berry-phase polarisation, 16 runs (14 atoms, 7×7×7 k-mesh, spin-polarised): 41 s to 3.6 min each on 16 vCPUs, summing to 31 min.", "Our DFT code, HSE06 single point (14 atoms, 4×4×4 k-mesh, spin-polarised): 70 s on 16 vCPUs (AMD EPYC).", "Our DFT code, HSE06 DFPT permittivity and Born charges with their ground state (14 atoms, 4×4×4 k-mesh, spin-polarised): 9.4 min on 32 vCPUs (Intel Xeon).", "Our DFT code, PBEsol+U single point, 2 runs (14 atoms, spin-polarised): 14 s (4×4×4 k-mesh) and 41 s (300 k-points) on 4 vCPUs (AMD EPYC).", "Our DFT code, PBEsol+U relaxation (14 atoms, 4×4×4 k-mesh, spin-polarised, 5 steps): 46 s on 4 vCPUs (AMD EPYC).", "Our DFT code, PBEsol+U single point with band energies (14 atoms, 300 k-points, bands at 93 k-points, spin-polarised): 15 s on 16 vCPUs (AMD EPYC).", "Our DFT code, PBEsol+U single point with band energies (14 atoms, 300 k-points, bands at 4 k-points, spin-polarised): 31 s on 4 vCPUs (AMD EPYC).", "Our DFT code, PBEsol+U DFPT Γ-point phonons, permittivity and Born charges with their ground state (14 atoms, 5×5×5 k-mesh, 6×6×6 k-mesh for the field's response in a reduced basis, spin-polarised): 4.9 min on 16 vCPUs (AMD EPYC).", "Together these used 18 vCPU-hours."]}}